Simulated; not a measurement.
{"formula": "Cs2RbV3F12", "space_group": "P-1", "property": "lattice thermal conductivity", "of": {"temperature_K": 600}, "method": {"name": "the phonons' Boltzmann equation with three-phonon, four-phonon and isotope scattering but none by spins, and wave-like tunnelling between branches, on forces from r²SCAN+U", "program": "The DFT code, phono3py 4.13 and FourPhonon 1.3, with our own scripts for the force constants", "known_error": "In our tests near 300 K, some in PBEsol, crystals that were too anharmonic for this method or had imaginary modes came out at 0.3 to 4 times the measured value."}, "notes": ["The crystal is taken as perfectly ordered, and any mixing of its elements on one kind of site, as in a solid solution, would usually lower the conductivity, and greatly if their masses differ widely.", "The forces are those of the ferromagnetic state that was calculated, at 0 K. Heat that the spins carry is left out, and so is their scattering of phonons. That scattering would lower the lattice's part, above all where the spins are disordered. In our test at 300 K, MnF₂, MnO and MnTe, and NiO and Fe₂O₃ with a U, came out at 0.7 to 1.4 times their measured conductivities, but Cr₂O₃ at 3.4 times.", "An element's sites are numbered in the order in which the structure lists them.", "Wavevectors q are in the reciprocal axes of the conventional cell.", "The remaining notes are on the crystal's structure and ground state.", "The crystal's structure is within 0.1 Å of space group C2/m.", "In our tests on five chlorides and bromides, the gap in r²SCAN with a U was up to 1.5 eV too narrow. We have tested no fluoride, whose gap may be several eV too narrow.", "r²SCAN+U can choose the wrong magnetic order, or give one to a crystal that really has none.", "With a U, an order of the d orbitals can distort a crystal far more than it really does."], "caution": "Some of these results are doubtful; see the notes after them.", "values": {"conductivity_W_per_m_K": null}, "structure": {"cell": {"a": 7.452, "b": 7.494, "c": 7.495, "alpha": 60.28, "beta": 62.68, "gamma": 62.72}, "sites": [["Cs", "2i", 0.1518, 0.6327, 0.6281], ["Rb", "1a", 0, 0, 0], ["V", "1d", 0.5, 0, 0], ["V", "1e", 0.5, 0.5, 0], ["V", "1f", 0.5, 0, 0.5], ["F", "2i", 0.2077, 0.0528, 0.5698], ["F", "2i", 0.208, 0.5693, 0.0521], ["F", "2i", 0.2128, 0.1164, 0.1272], ["F", "2i", 0.4375, 0.1024, 0.7328], ["F", "2i", 0.4401, 0.7218, 0.1016], ["F", "2i", 0.4749, 0.2974, 0.3074]], "relaxed_in": "r²SCAN+U (U = 1 eV on V)", "starting_structure": "a calculated one from the Alexandria database"}, "ground_state": {"method": "r²SCAN+U", "program": "dft", "energy_above_hull_meV_per_atom": 0, "magnetic_order": "ferromagnetic", "kind_of_order_is_decided_in_this_method": false}, "notes_on_the_results": {"notes": ["Those differ slightly, which adds to the error of any difference between the runs, and can by itself fail a check.", "The conductivity isn't settled, since in displacements as large as thermal motion's at 600 K the cubic forces are 30.1% of the harmonic ones, and we trust force constants of the lattice at rest only up to 30%. The fitted force constants give no imaginary phonon.", "Its phonons' widths are on average 17.0% of their frequencies, counting none as over 100%, where we trust this perturbation theory only up to 8%. Without four-phonon scattering, whose calculated rates are unsure once they are so high, the mean width would be 8.4%. The solution itself came to 0.69 W/(m K), as a mean over directions. That and the figures below may be far off, and count as no values. In our tests, crystals that were too anharmonic mostly came out at 0.4 to 0.9 times their measured conductivities, but CuI at 4 times. The force constants were fitted to the forces in 142 randomly displaced supercells, with Born charges found by perturbation theory with PBEsol+U, on the crystal as relaxed in that, with a U of 2.4 eV on V.", "By direction, the solution came to 0.59 W/(m K) along a, 0.78 along b and 0.78 along c, and its principal values are 0.50, 0.77 and 0.81. The lowest lies 3° from the normal to b and c.", "The heat capacity is 2.32 MJ/(m³ K). In displacements as large as classical thermal motion's, the cubic forces are 30% of the harmonic ones. The strongest bonds set that figure, which says little of a loosely held atom. Over all the modes, most of which carry little heat, the phonons' widths are on average 17.0% of their frequencies, and would be 8.4% without four-phonon scattering. Four-phonon collisions make 34% of the scattering of those that carry the heat.", "Half of the heat is carried by phonons below 135 cm⁻¹, and nine tenths below 438, in a spectrum that reaches 664. Half is carried by free paths of over 0.54 nm, in modes that hold 4.6% of the heat capacity. Half is carried by phonons that are faster than 1.9 km/s, and half by those that live longer than 0.25 ps. These medians follow whichever modes still carry the heat, so more scattering can raise them.", "By frequency, in steps of 100 cm⁻¹ from zero, the shares of the heat are 46, 10, 11, 21, 5 and 4%, with 5% above 600. By branch, counted from the lowest at each wavevector, the first 6 carry 7, 15, 10, 2, 2 and 2%, and the other 48 together 63%.", "These are the 8 modes with the largest shares of the heat on this mesh of 343 wavevectors, each with its number of equivalent wavevectors, its frequency, speed and lifetime, and their joint share: branch 3 at q = (1/7, 0, 0), ×2, 24 cm⁻¹, 3.1 km/s, 4.9 ps, 3.1%; branch 2 at q = (0, 0, 1/7), ×2, 17 cm⁻¹, 2.1 km/s, 7.0 ps, 2.1%; branch 2 at q = (0, 1/7, 0), ×2, 18 cm⁻¹, 2.1 km/s, 6.6 ps, 2.0%; branch 2 at q = (1/7, 1/7, 1/7), ×2, 20 cm⁻¹, 2.1 km/s, 5.1 ps, 1.5%; branch 2 at q = (1/7, 0, 1/7), ×2, 21 cm⁻¹, 2.0 km/s, 5.6 ps, 1.4%; branch 3 at q = (0, 1/7, 0), ×2, 30 cm⁻¹, 2.8 km/s, 2.5 ps, 1.3%; branch 1 at q = (1/7, 1/7, 1/7), ×2, 16 cm⁻¹, 1.9 km/s, 4.3 ps, 1.0%; branch 3 at q = (0, 1/7, 1/7), ×2, 31 cm⁻¹, 3.0 km/s, 1.6 ps, 1.0%. The modes nearest Γ also stand for the longer waves that the mesh misses, so their shares, and those of the lowest frequencies, depend on the mesh. The four-phonon rates are sampled at random, so the lifetime and share of a mode that is scattered mostly that way can be far off.", "It would be 23% higher without four-phonon scattering, the same with one isotope of each element, and the same by relaxation times, which treat every collision as resisting the flow. Tunnelling between modes gives 69% of it, or 0.48 W/(m K), which is left out of the shares of the heat above. Our own correction for the longest sound waves, which phono3py's mesh samples poorly, gives 3% of the conductivity. In grains of 100 nm, whose walls scatter every phonon, it is 0.69 W/(m K), or 100% as much. That includes 0.48 W/(m K) of tunnelling, which was calculated again with the walls' scattering added to the modes' widths. Of the heat in those grains, tunnelling aside, half is carried below 150 cm⁻¹ and nine tenths below 454, and the lowest three branches carry 31%. With tunnelling, the conductivity within such a grain is 0.58 W/(m K) along a, 0.77 along b and 0.77 along c. Tunnelling isn't calculated again for the mean values without four-phonon scattering and with one isotope of each element, but is held at 0.48 W/(m K).", "By the fitted force constants, the lowest optical mode at Γ is 43 cm⁻¹, with 59% of its kinetic energy on Cs, 24% on F (13% on F3) and 11% on V; and the lowest mode of the waves that double the cell, at q = (1/2, 1/2, 0), is 23 cm⁻¹, with 48% of its kinetic energy on F (11% on F1) and 40% on Cs. Under 40 cm⁻¹ the fit can be off by tens of cm⁻¹, and can hide a weak instability. A mode can be low because its atoms are heavy, so these shares needn't show which atom is held most loosely.", "At 600 K its phonons are strongly damped. Heat then also shifts their frequencies, which is left out, and can change the value by a third or more.", "A separate calculation of its harmonic spectrum, by frozen waves, found no imaginary mode at its own wavevectors.", "The remaining notes are on the crystal's structure and ground state.", "The crystal's relaxation moved far from the starting structure.", "The crystal's relaxation began in space group R-3m with 18 atoms in the primitive cell, and didn't keep that symmetry.", "The magnetic order is undecided, since an order that lay near or below parallel spins in rougher runs has no final run on this structure."]}, "run_times": {"this_property": ["Drawing of randomly displaced supercells: 2 s on 4 vCPUs (AMD EPYC).", "r²SCAN+U single point, 145 runs (spin-polarised): from 55 s (54 atoms, 12 k-points) to 13 min (72 atoms, 9 k-points) on 16 vCPUs (Intel Xeon), summing to 7.3 h.", "r²SCAN+U single point, with its SCF unconverged (90 atoms, 6 k-points, spin-polarised): 23 min on 16 vCPUs (Intel Xeon).", "r²SCAN+U single point (90 atoms, 6 k-points, spin-polarised): 34 min on 32 vCPUs (Intel Xeon).", "PBEsol+U single point, 4 runs (18 atoms, 3×3×3 k-mesh, spin-polarised): from 18 s (light settings) to 35 s on 4 vCPUs (Intel Xeon), summing to 1.8 min.", "PBEsol+U search for the lowest filling of the orbitals, 2 runs (18 atoms, 12 k-points, spin-polarised, light settings): 27 s to 2.7 min each on 4 vCPUs (Intel Xeon).", "PBEsol+U relaxation, 2 runs (18 atoms, spin-polarised): 29 s (3×3×3 k-mesh, 7 steps) and 64 s (5×5×5 k-mesh, 2 steps) on 16 vCPUs (Intel Xeon).", "PBEsol+U single point with band energies, 2 runs (18 atoms, 5×5×5 k-mesh, spin-polarised): 33 s (bands at 67 k-points) and 61 s (bands at 156 k-points) on 16 vCPUs (Intel Xeon).", "PBEsol+U DFPT permittivity and Born charges with their ground state (18 atoms, 48 k-points, further k-points of its own for the field's response, spin-polarised): 5.3 min on 16 vCPUs (Intel Xeon).", "phono3py and FourPhonon, phonon Boltzmann transport with three-phonon scattering and randomly sampled four-phonon processes, after a fit of force constants to given forces (18 atoms, 343 three-phonon q-points): 12 min on 16 vCPUs (AMD EPYC).", "Together these used 147 vCPU-hours."]}}